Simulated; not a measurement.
{"formula": "YMnB4", "space_group": "Pbam", "property": "orbital make-up of the electronic states", "method": {"name": "r²SCAN, with Löwdin's projections of the states", "program": "our DFT code", "known_error": "In our tests on 61 crystals, our DFT code and VASP agreed within 0.05 eV on a centre and 1 point on a share nine times in ten, but another choice of orbitals often changes a share by 10 to 60% of itself, and typically moves a centre by 0.1 eV, or by 0.3 for an early metal's d and 0.7 for a metal's p."}, "notes": ["Our DFT code projects the states on free atoms' orbitals, made orthogonal by Löwdin's method, and our own script averages over energy, so counts and shares are approximate.", "A shell's centre is the mean energy of the middle 80% of its filled states, over all its element's atoms, and its marks are the means around their 10% and 90% points. Its count includes its share of the bonds, so a formally empty shell has one too.", "Energies are from the Fermi level, and states are counted down to −12 eV, or −17 for Y 4d and B 2p. A shell may have gaps between its marks, so its centre is a mean and needn't be a level. Weight in a distant band can pull a mark far out, and the centre too.", "Densities of states are of both spins, and are converged to about 5%, except beside narrow peaks and in dips. Those at the Fermi level are averaged over about 0.1 eV, so beside a steep edge they take in its tail.", "The rest of the states lies in shells that aren't named, such as most elements' outer s, or in no orbital, as between the atoms. Most metals' empty p shells aren't projected on, so their neighbours' counts and shares take in part of that weight.", "The d shell of Y is wide enough to take in part of the neighbours' states, so its weight in the filled states and at the Fermi level can be too high.", "The remaining notes are on the crystal's structure and ground state.", "r²SCAN can give a metal moments that are too large, or that the real one lacks, and can choose the wrong order."], "structure": {"cell": {"a": 5.943, "b": 11.519, "c": 3.406}, "sites": [["Y", "4g", 0.1269, 0.1508, 0], ["Mn", "4g", 0.1327, 0.4138, 0], ["B", "4h", 0.0234, 0.6909, 0.5], ["B", "4h", 0.1122, 0.5466, 0.5], ["B", "4h", 0.1375, 0.9678, 0.5], ["B", "4h", 0.2158, 0.8151, 0.5]], "relaxed_in": "r²SCAN", "starting_structure": "a calculated one from the Materials Project"}, "values": {"filled_shells": {"Y 4d": {"electrons_per_atom": 2.1, "centre_eV": -4.11, "lower_mark_eV": -9.7, "upper_mark_eV": -0.9}, "Mn 3d": {"electrons_per_atom": 5.6, "centre_eV": -2.72, "lower_mark_eV": -5.5, "upper_mark_eV": -0.7}, "B 2p": {"electrons_per_atom": 2.5, "centre_eV": -4.53, "lower_mark_eV": -9.3, "upper_mark_eV": -1.9}}, "states_at_the_fermi_level_per_eV_per_atom": 0.26, "mean_states_per_eV_per_atom_in_ranges_from_the_fermi_level": {"−1.5 to 0 eV": 0.26, "−0.3 to 0 eV": 0.28, "0 to 0.3 eV": 0.24, "0 to 1.5 eV": 0.34}, "shares_at_the_fermi_level_percent": {"Mn 3d": 53, "B 2p": 29, "Y 4d": 15, "the rest": 4}, "states_at_the_fermi_level_per_eV_per_atom_of_its_element": {"Y 4d": 0.22, "Mn 3d": 0.81, "B 2p": 0.11}}, "ground_state": {"method": "r²SCAN", "program": "our DFT code", "energy_above_hull_meV_per_atom": 0, "magnetic_order": "antiferromagnetic"}, "notes_on_the_results": {"notes": ["Within 1.5 eV of the Fermi level the density of states, per eV and atom and averaged over about 0.1 eV, is highest (0.55) at +1.40 eV. Within 1.5 eV of the Fermi level it is lowest (0.15) at −0.60 eV."]}, "run_times": {"this_property": ["Our DFT code, r²SCAN single point with density of states (48 atoms, 120 k-points, 798-point k-mesh for the density of states, spin-polarised): 5.0 min on 16 vCPUs (AMD EPYC)."]}}